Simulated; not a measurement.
{"pair": "F–K", "atomic_numbers": [9, 19], "series": ["Short-range repulsion between F and another atom", "Short-range repulsion between K and another atom"], "about": "The energy of two neutral atoms as they're pushed together, over that of the separate atoms in the same method. It sets how an ion scatters and slows in plasma etching, sputtering and implantation. Each value is that of the lowest electronic state found with the nuclei at rest. A real collision can be too fast to stay in that state, and can eject electrons, and in a solid the neighbours change the last few eV.", "method": "All-electron calculations in PySCF, spin-unrestricted, with scalar relativity (spin-free X2C), Gaussian nuclei, density fitting and no spin–orbit coupling. The basis is Dyall's uncontracted all-electron triple-zeta one, to which we added even-tempered diffuse functions, and d and f functions in its gaps. It has no counterpoise correction. Of the functionals, r²SCAN is the main one, and only ωB97M-V has a term for dispersion.", "search": "At each distance r²SCAN searched the spins and the numbers of filled σ, π, δ and φ orbitals, in the like double-zeta basis, with real orbitals and the symmetry C2v. It moved one electron at a time, tried the neighbouring distances' configurations and orbitals, and tried opposite spins on the two atoms. The other methods ranked up to twelve of its configurations within 2 eV of its lowest, in that basis. Its own lowest few and each of theirs were then run in the triple-zeta basis, where each method gives its lowest. They all start from r²SCAN's orbitals, so they can miss a state that it puts higher or lacks, as where Hartree–Fock would part the two spins further, or slide into another of the same symmetry. No solution's stability was tested, so one may be a saddle point, and too high. For each free atom, up to eight within 2 eV were run in every method. A d-block atom was also run from every high-spin filling of its s and d orbitals, and of their hybrids. Under about 100 eV, Hartree–Fock then made a like search of its own for the pair, and gives the lower of its two results. MP2 and CCSD(T) weren't run on that search's states.", "correlated_methods": "CCSD(T) is unrestricted MP2 in the triple-zeta basis, plus the difference between CCSD(T) and MP2 in the double-zeta one, without its highest empty orbitals. For the pair it's the lowest over the configurations that are lowest in r²SCAN, ωB97M-V or MP2. A run with an amplitude over 0.6 has broken down, and isn't counted, for the pair or for an atom. CCSD(T) also needs the same Hartree–Fock determinant in both bases. So under 100 eV it isn't given where a jump in the difference between their MP2 correlation energies suggests otherwise, as at about 0.2% of points. MP2 and CCSD(T) correlate all 28 electrons.", "formulas": "ZBL, Kr–C and Molière aren't calculations of this pair. They're the general screened Coulomb formulas that simulators of sputtering and implantation use, with the last two on Firsov's screening length, as in SDTrimSP's manual (Mutzke et al., report IPP 2019-02).", "numerical_checks": "A sample of 89 pairs was searched again, about twice as widely. Atoms with open d shells are the hardest to search, and there is one such atom in 39 of those pairs, and two in 14. Of the sample's 1845 distances, the second search was over 0.05 eV lower at 5 (at worst by 0.08 eV, for Mg–La at 2.2 Å, or 4% of its energy of 2.11 eV), and the first at 4 (at worst by 0.12 eV, for Br–Zr at 2 Å, or 7.1% of its energy of -1.67 eV). At 24 test geometries of 12 pairs, a much finer grid, exact integrals on the same density, and dropping fewer nearly dependent functions each moved r²SCAN's repulsion by at most 0.004 eV, and at most 0.7%.", "lab_check": "This sort of pair hasn't been checked against measurements, which we have only for pairs of noble gases. Pairs of noble gases missed our check against 26 curves of 14 pairs, which were fitted to the scattering of fast beams between 1954 and 1974, and mostly come from one review (Leonas, Sov. Phys. Usp. 15, 266 (1973)). At the middles of those curves, from 0.4 to 78 eV, r²SCAN's closest approach is off by a mean 5.4% (the mark was 5%, the signed mean is +3.7% and the worst 13%), CCSD(T)'s by 5.4% and the ZBL formula's by 9.7%. In its changes between pairs, of a mean 0.61 Å, r²SCAN is off by 21% (the mark was a third), with the right sign in 219 of the 222 over 0.1 Å.", "free_atoms_in_r²SCAN": {"F": {"spin": 1, "highest_filled_level_eV": -10.77}, "K": {"spin": 1, "highest_filled_level_eV": -2.59}}, "energies_eV": [{"distance_Å": 0.125, "r²SCAN": 8771.6, "LDA": 8759.3, "PBE0": 8770.8, "ωB97M-V": 8774.1, "Hartree–Fock": 8782.9, "MP2": 8773.9, "CCSD(T)": 8775.2, "ZBL": 8393.0, "Kr–C": 8701.6, "Molière": 8324.3}, {"distance_Å": 0.15, "r²SCAN": 6457.7, "LDA": 6445.6, "PBE0": 6457.1, "ωB97M-V": 6460.2, "Hartree–Fock": 6468.9, "MP2": 6460.7, "CCSD(T)": 6461.7, "ZBL": 6123.1, "Kr–C": 6373.9, "Molière": 6106.3}, {"distance_Å": 0.2, "r²SCAN": 3788.3, "LDA": 3778.1, "PBE0": 3787.7, "ωB97M-V": 3790.4, "Hartree–Fock": 3797.0, "MP2": 3790.7, "CCSD(T)": 3791.3, "ZBL": 3578.7, "Kr–C": 3772.7, "Molière": 3629.4}, {"distance_Å": 0.25, "r²SCAN": 2377.1, "LDA": 2368.4, "PBE0": 2376.4, "ωB97M-V": 2378.5, "Hartree–Fock": 2383.5, "MP2": 2378.3, "CCSD(T)": 2378.8, "ZBL": 2268.3, "Kr–C": 2432.1, "Molière": 2361.7}, {"distance_Å": 0.3, "r²SCAN": 1580.3, "LDA": 1572.3, "PBE0": 1579.7, "ωB97M-V": 1581.4, "Hartree–Fock": 1585.9, "MP2": 1581.3, "CCSD(T)": 1581.6, "ZBL": 1517.5, "Kr–C": 1657.1, "Molière": 1635.5}, {"distance_Å": 0.35, "r²SCAN": 1107.7, "LDA": 1100.3, "PBE0": 1107.2, "ωB97M-V": 1108.7, "Hartree–Fock": 1113.3, "MP2": 1108.9, "CCSD(T)": 1109.1, "ZBL": 1056.3, "Kr–C": 1173.8, "Molière": 1184.9}, {"distance_Å": 0.4, "r²SCAN": 812.6, "LDA": 806.0, "PBE0": 812.3, "ωB97M-V": 813.7, "Hartree–Fock": 818.5, "MP2": 814.0, "CCSD(T)": 814.3, "ZBL": 758.3, "Kr–C": 856.0, "Molière": 887.7}, {"distance_Å": 0.45, "r²SCAN": 614.4, "LDA": 609.1, "PBE0": 614.2, "ωB97M-V": 615.5, "Hartree–Fock": 619.1, "MP2": 615.5, "CCSD(T)": 615.9, "ZBL": 558.1, "Kr–C": 638.5, "Molière": 682.2}, {"distance_Å": 0.5, "r²SCAN": 464.8, "LDA": 460.3, "PBE0": 464.7, "ωB97M-V": 465.8, "Hartree–Fock": 469.0, "MP2": 465.9, "CCSD(T)": 466.1, "ZBL": 419.3, "Kr–C": 485.2, "Molière": 534.6}, {"distance_Å": 0.6, "r²SCAN": 258.1, "LDA": 254.4, "PBE0": 257.8, "ωB97M-V": 258.4, "Hartree–Fock": 260.9, "MP2": 258.6, "CCSD(T)": 258.5, "ZBL": 248.7, "Kr–C": 292.8, "Molière": 342.5}, {"distance_Å": 0.7, "r²SCAN": 144.6, "LDA": 141.5, "PBE0": 144.4, "ωB97M-V": 144.8, "Hartree–Fock": 147.5, "MP2": 144.8, "CCSD(T)": 145.0, "ZBL": 155.2, "Kr–C": 185.1, "Molière": 228.0}, {"distance_Å": 0.8, "r²SCAN": 83.63, "LDA": 80.83, "PBE0": 83.47, "ωB97M-V": 83.8, "Hartree–Fock": 86.43, "MP2": 83.81, "CCSD(T)": 84.13, "ZBL": 100.7, "Kr–C": 121.4, "Molière": 155.8}, {"distance_Å": 0.9, "r²SCAN": 50.24, "LDA": 47.66, "PBE0": 50.08, "ωB97M-V": 50.36, "Hartree–Fock": 53.25, "MP2": 50.42, "CCSD(T)": 50.79, "ZBL": 67.21, "Kr–C": 81.94, "Molière": 108.5}, {"distance_Å": 1.0, "r²SCAN": 31.4, "LDA": 29.03, "PBE0": 31.26, "ωB97M-V": 31.47, "Hartree–Fock": 34.6, "MP2": 31.61, "CCSD(T)": 31.97, "ZBL": 45.95, "Kr–C": 56.63, "Molière": 76.52}, {"distance_Å": 1.1, "r²SCAN": 20.18, "LDA": 18.04, "PBE0": 20.08, "ωB97M-V": 20.23, "Hartree–Fock": 23.42, "MP2": 20.44, "CCSD(T)": 20.77, "ZBL": 32.02, "Kr–C": 39.89, "Molière": 54.56}, {"distance_Å": 1.2, "r²SCAN": 12.79, "LDA": 10.87, "PBE0": 12.75, "ωB97M-V": 12.85, "Hartree–Fock": 16.0, "MP2": 13.04, "CCSD(T)": 13.39, "ZBL": 22.68, "Kr–C": 28.53, "Molière": 39.25}, {"distance_Å": 1.3, "r²SCAN": 7.355, "LDA": 5.647, "PBE0": 7.394, "ωB97M-V": 7.465, "Hartree–Fock": 10.53, "MP2": 7.566, "CCSD(T)": 7.934, "ZBL": 16.3, "Kr–C": 20.66, "Molière": 28.43}, {"distance_Å": 1.4, "r²SCAN": 3.258, "LDA": 1.725, "PBE0": 3.352, "ωB97M-V": 3.395, "Hartree–Fock": 6.29, "MP2": 3.399, "CCSD(T)": 3.775, "ZBL": 11.87, "Kr–C": 15.12, "Molière": 20.72}, {"distance_Å": 1.5, "r²SCAN": 0.263, "LDA": -1.116, "PBE0": 0.392, "ωB97M-V": 0.397, "Hartree–Fock": 3.092, "MP2": 0.335, "CCSD(T)": 0.696, "ZBL": 8.746, "Kr–C": 11.16, "Molière": 15.18}, {"distance_Å": 1.6, "r²SCAN": -1.837, "LDA": -3.08, "PBE0": -1.683, "ωB97M-V": -1.72, "Hartree–Fock": 0.791, "MP2": -1.826, "CCSD(T)": -1.483, "ZBL": 6.514, "Kr–C": 8.291, "Molière": 11.17}, {"distance_Å": 1.8, "r²SCAN": -4.147, "LDA": -5.178, "PBE0": -3.965, "ωB97M-V": -4.082, "Hartree–Fock": -1.826, "MP2": -4.234, "CCSD(T)": -3.918, "ZBL": 3.724, "Kr–C": 4.655, "Molière": 6.114}], "closest_approach": {"about": "The turning point of a head-on collision with that energy in the centre-of-mass frame, by interpolating each method's energies.", "values": [{"energy_eV": 1, "distance_Å": {"r²SCAN": 1.472, "LDA": 1.423, "PBE0": 1.476, "ωB97M-V": 1.477, "Hartree–Fock": 1.589, "MP2": 1.475, "CCSD(T)": 1.488, "ZBL": 2.326, "Kr–C": 2.36, "Molière": 2.424}, "formulas'_errors_in_%_of_r²SCAN's_distance": {"ZBL": 58.1, "Kr–C": 60.3, "Molière": 64.7}, "of_the_methods_but_Hartree–Fock": {"spread_in_%_of_r²SCAN's_distance": 4.5, "against_ZBL": "all stop the atoms closer together"}}, {"energy_eV": 3, "distance_Å": {"r²SCAN": 1.407, "LDA": 1.364, "PBE0": 1.41, "ωB97M-V": 1.412, "Hartree–Fock": 1.503, "MP2": 1.411, "CCSD(T)": 1.422, "ZBL": 1.881, "Kr–C": 1.956, "Molière": 2.042}, "formulas'_errors_in_%_of_r²SCAN's_distance": {"ZBL": 33.6, "Kr–C": 39.0, "Molière": 45.1}, "of_the_methods_but_Hartree–Fock": {"spread_in_%_of_r²SCAN's_distance": 4.2, "against_ZBL": "all stop the atoms closer together"}}, {"energy_eV": 10, "distance_Å": {"r²SCAN": 1.248, "LDA": 1.215, "PBE0": 1.248, "ωB97M-V": 1.249, "Hartree–Fock": 1.311, "MP2": 1.252, "CCSD(T)": 1.259, "ZBL": 1.456, "Kr–C": 1.537, "Molière": 1.636}, "formulas'_errors_in_%_of_r²SCAN's_distance": {"ZBL": 16.7, "Kr–C": 23.2, "Molière": 31.1}, "of_the_methods_but_Hartree–Fock": {"spread_in_%_of_r²SCAN's_distance": 3.5, "against_ZBL": "all stop the atoms closer together"}}, {"energy_eV": 30, "distance_Å": {"r²SCAN": 1.01, "LDA": 0.993, "PBE0": 1.009, "ωB97M-V": 1.011, "Hartree–Fock": 1.036, "MP2": 1.012, "CCSD(T)": 1.014, "ZBL": 1.119, "Kr–C": 1.185, "Molière": 1.283}, "formulas'_errors_in_%_of_r²SCAN's_distance": {"ZBL": 10.7, "Kr–C": 17.3, "Molière": 27.0}, "of_the_methods_but_Hartree–Fock": {"spread_in_%_of_r²SCAN's_distance": 2.1, "against_ZBL": "all stop the atoms closer together"}}, {"energy_eV": 100, "distance_Å": {"r²SCAN": 0.767, "LDA": 0.761, "PBE0": 0.766, "ωB97M-V": 0.767, "Hartree–Fock": 0.772, "MP2": 0.767, "CCSD(T)": 0.767, "ZBL": 0.802, "Kr–C": 0.848, "Molière": 0.923}, "formulas'_errors_in_%_of_r²SCAN's_distance": {"ZBL": 4.6, "Kr–C": 10.7, "Molière": 20.4}, "of_the_methods_but_Hartree–Fock": {"spread_in_%_of_r²SCAN's_distance": 0.8, "against_ZBL": "all stop the atoms closer together"}}, {"energy_eV": 300, "distance_Å": {"r²SCAN": 0.574, "LDA": 0.572, "PBE0": 0.574, "ωB97M-V": 0.575, "Hartree–Fock": 0.576, "MP2": 0.575, "CCSD(T)": 0.575, "ZBL": 0.563, "Kr–C": 0.595, "Molière": 0.632}, "formulas'_errors_in_%_of_r²SCAN's_distance": {"ZBL": -2.0, "Kr–C": 3.6, "Molière": 10.0}, "of_the_methods_but_Hartree–Fock": {"spread_in_%_of_r²SCAN's_distance": 0.4, "against_ZBL": "all stop the atoms farther apart"}}, {"energy_eV": 1000, "distance_Å": {"r²SCAN": 0.3658, "LDA": 0.3647, "PBE0": 0.3658, "ωB97M-V": 0.366, "Hartree–Fock": 0.3668, "MP2": 0.366, "CCSD(T)": 0.3661, "ZBL": 0.358, "Kr–C": 0.3749, "Molière": 0.3788}, "formulas'_errors_in_%_of_r²SCAN's_distance": {"ZBL": -2.1, "Kr–C": 2.5, "Molière": 3.5}, "of_the_methods_but_Hartree–Fock": {"spread_in_%_of_r²SCAN's_distance": 0.4, "against_ZBL": "all stop the atoms farther apart"}}, {"energy_eV": 3000, "distance_Å": {"r²SCAN": 0.2242, "LDA": 0.2239, "PBE0": 0.2242, "ωB97M-V": 0.2243, "Hartree–Fock": 0.2245, "MP2": 0.2243, "CCSD(T)": 0.2243, "ZBL": 0.2185, "Kr–C": 0.2251, "Molière": 0.2211}, "formulas'_errors_in_%_of_r²SCAN's_distance": {"ZBL": -2.5, "Kr–C": 0.4, "Molière": -1.4}, "of_the_methods_but_Hartree–Fock": {"spread_in_%_of_r²SCAN's_distance": 0.2, "against_ZBL": "all stop the atoms farther apart"}}]}, "momentum_transfer_cross_section": {"about": "The classical scattering integral of 1 − cos θ over the impact area, at that energy in the centre-of-mass frame, by our own quadrature. A calculated curve counts only where it's positive, so the pair's attraction is left out. The nuclear stopping is the energy that the moving atom loses to one at rest, integrated over the impact area, and so is that area times half its loss in a head-on collision. It's for the elements' mean masses, and leaves out electronic stopping.", "values": [{"energy_eV": 100, "area_Å²": {"r²SCAN": 2.22, "LDA": 2.18, "PBE0": 2.22, "ωB97M-V": 2.22, "Hartree–Fock": 2.27, "MP2": 2.22, "CCSD(T)": 2.23, "ZBL": 2.51, "Kr–C": 2.82, "Molière": 3.34}, "formulas'_errors_in_%_of_r²SCAN's_area": {"ZBL": 13.1, "Kr–C": 27.0, "Molière": 50.7}, "nuclear_stopping": {"F on K": {"energy_in_the_laboratory_eV": 149, "eV_Å²": {"r²SCAN": 145.0, "ZBL": 164.0}}, "K on F": {"energy_in_the_laboratory_eV": 306, "eV_Å²": {"r²SCAN": 299.0, "ZBL": 338.0}}}}, {"energy_eV": 300, "area_Å²": {"r²SCAN": 1.28, "LDA": 1.27, "PBE0": 1.28, "ωB97M-V": 1.28, "Hartree–Fock": 1.29, "MP2": 1.28, "CCSD(T)": 1.28, "ZBL": 1.29, "Kr–C": 1.45, "Molière": 1.68}, "formulas'_errors_in_%_of_r²SCAN's_area": {"ZBL": 1.1, "Kr–C": 13.2, "Molière": 31.5}, "nuclear_stopping": {"F on K": {"energy_in_the_laboratory_eV": 446, "eV_Å²": {"r²SCAN": 251.0, "ZBL": 254.0}}, "K on F": {"energy_in_the_laboratory_eV": 917, "eV_Å²": {"r²SCAN": 516.0, "ZBL": 522.0}}}}, {"energy_eV": 1000, "area_Å²": {"r²SCAN": 0.594, "LDA": 0.59, "PBE0": 0.594, "ωB97M-V": 0.595, "Hartree–Fock": 0.597, "MP2": 0.595, "CCSD(T)": 0.595, "ZBL": 0.556, "Kr–C": 0.616, "Molière": 0.66}, "formulas'_errors_in_%_of_r²SCAN's_area": {"ZBL": -6.5, "Kr–C": 3.7, "Molière": 11.2}, "nuclear_stopping": {"F on K": {"energy_in_the_laboratory_eV": 1486, "eV_Å²": {"r²SCAN": 388.0, "ZBL": 363.0}}, "K on F": {"energy_in_the_laboratory_eV": 3058, "eV_Å²": {"r²SCAN": 799.0, "ZBL": 748.0}}}}, {"energy_eV": 3000, "area_Å²": {"r²SCAN": 0.236, "LDA": 0.235, "PBE0": 0.236, "ωB97M-V": 0.237, "Hartree–Fock": 0.237, "MP2": 0.237, "CCSD(T)": 0.237, "ZBL": 0.225, "Kr–C": 0.243, "Molière": 0.242}, "formulas'_errors_in_%_of_r²SCAN's_area": {"ZBL": -4.8, "Kr–C": 2.9, "Molière": 2.3}, "nuclear_stopping": {"F on K": {"energy_in_the_laboratory_eV": 4458, "eV_Å²": {"r²SCAN": 464.0, "ZBL": 442.0}}, "K on F": {"energy_in_the_laboratory_eV": 9174, "eV_Å²": {"r²SCAN": 955.0, "ZBL": 909.0}}}}]}, "electronic_states": {"about": "In r²SCAN. The screening is the energy as a share of the bare nuclei's repulsion. The spin is the excess of electrons with one spin over those with the other, or 2S. Where S² is well over S(S + 1), the determinant mixes several spin states, and its spin needn't be the true ground state's. Other methods' spins are given where their lowest configuration's differs. A dipole is positive if the second atom's end is. The next configuration's energy is over the lowest's, and is given only where one that was run lies within 1 eV. It has to differ in its numbers of σ, π, δ or φ electrons, or of doubly filled orbitals.", "values": [{"distance_Å": 0.125, "screening": 0.445, "electrons": "14 σ, 12 π, 2 δ", "spin": 0, "S²": 1.0, "highest_filled_level_eV": -3.8, "dipole_D": 5.35, "spin_in_other_methods": {"LDA": 2, "PBE0": 2, "ωB97M-V": 2, "Hartree–Fock": 2, "MP2": 2, "CCSD(T)": 2}, "next_configuration_eV": 0.34, "starts_tried": 15}, {"distance_Å": 0.15, "screening": 0.393, "electrons": "14 σ, 12 π, 2 δ", "spin": 0, "S²": 1.0, "highest_filled_level_eV": -4.02, "dipole_D": 5.1, "spin_in_other_methods": {"LDA": 2, "PBE0": 2, "ωB97M-V": 2, "Hartree–Fock": 2, "MP2": 2, "CCSD(T)": 2}, "next_configuration_eV": 0.79, "starts_tried": 15}, {"distance_Å": 0.2, "screening": 0.308, "electrons": "14 σ, 12 π, 2 δ", "spin": 0, "S²": 1.0, "highest_filled_level_eV": -4.3, "dipole_D": 4.79, "spin_in_other_methods": {"LDA": 2, "PBE0": 2, "ωB97M-V": 2, "Hartree–Fock": 2, "MP2": 2, "CCSD(T)": 2}, "next_configuration_eV": 0.83, "starts_tried": 12}, {"distance_Å": 0.25, "screening": 0.241, "electrons": "14 σ, 12 π, 2 δ", "spin": 0, "S²": 1.0, "highest_filled_level_eV": -4.4, "dipole_D": 4.42, "spin_in_other_methods": {"LDA": 2, "PBE0": 2, "ωB97M-V": 2, "Hartree–Fock": 2, "MP2": 2, "CCSD(T)": 2}, "next_configuration_eV": 0.63, "starts_tried": 12}, {"distance_Å": 0.3, "screening": 0.193, "electrons": "14 σ, 12 π, 2 δ", "spin": 0, "S²": 1.0, "highest_filled_level_eV": -4.43, "dipole_D": 3.23, "spin_in_other_methods": {"LDA": 2, "PBE0": 2, "ωB97M-V": 2, "Hartree–Fock": 2, "MP2": 2, "CCSD(T)": 2}, "next_configuration_eV": 0.98, "starts_tried": 16}, {"distance_Å": 0.35, "screening": 0.157, "electrons": "14 σ, 12 π, 2 δ", "spin": 0, "S²": 1.0, "highest_filled_level_eV": -4.62, "dipole_D": 1.12, "spin_in_other_methods": {"LDA": 2, "PBE0": 2, "ωB97M-V": 2, "Hartree–Fock": 2, "MP2": 2, "CCSD(T)": 2}, "starts_tried": 16}, {"distance_Å": 0.4, "screening": 0.132, "electrons": "14 σ, 12 π, 2 δ", "spin": 0, "S²": 1.0, "highest_filled_level_eV": -2.96, "dipole_D": -1.03, "spin_in_other_methods": {"LDA": 2, "PBE0": 2, "ωB97M-V": 2, "Hartree–Fock": 2, "MP2": 2, "CCSD(T)": 2}, "next_configuration_eV": 0.94, "starts_tried": 18}, {"distance_Å": 0.45, "screening": 0.112, "electrons": "15 σ, 12 π, 1 δ", "spin": 2, "S²": 2.0, "highest_filled_level_eV": -3.56, "dipole_D": 0.7, "next_configuration_eV": 0.46, "starts_tried": 18}, {"distance_Å": 0.5, "screening": 0.0944, "electrons": "15 σ, 12 π, 1 δ", "spin": 2, "S²": 2.0, "highest_filled_level_eV": -3.35, "dipole_D": 0.7, "starts_tried": 18}, {"distance_Å": 0.6, "screening": 0.0629, "electrons": "16 σ, 12 π", "spin": 0, "S²": 0.2, "highest_filled_level_eV": -3.27, "dipole_D": 0.72, "next_configuration_eV": 0.74, "starts_tried": 13}, {"distance_Å": 0.7, "screening": 0.0411, "electrons": "16 σ, 12 π", "spin": 0, "S²": 0.07, "highest_filled_level_eV": -3.04, "dipole_D": -0.3, "spin_in_other_methods": {"Hartree–Fock": 2}, "next_configuration_eV": 0.86, "starts_tried": 12}, {"distance_Å": 0.8, "screening": 0.0272, "electrons": "16 σ, 12 π", "spin": 0, "S²": 0.0, "highest_filled_level_eV": -2.96, "dipole_D": -0.52, "starts_tried": 8}, {"distance_Å": 0.9, "screening": 0.0184, "electrons": "16 σ, 12 π", "spin": 0, "S²": 0.0, "highest_filled_level_eV": -2.86, "dipole_D": -0.34, "starts_tried": 8}, {"distance_Å": 1.0, "screening": 0.0128, "electrons": "16 σ, 12 π", "spin": 0, "S²": 0.0, "highest_filled_level_eV": -2.79, "dipole_D": -0.18, "starts_tried": 8}, {"distance_Å": 1.1, "screening": 0.00902, "electrons": "16 σ, 12 π", "spin": 0, "S²": 0.0, "highest_filled_level_eV": -2.73, "dipole_D": -0.19, "starts_tried": 8}, {"distance_Å": 1.2, "screening": 0.00623, "electrons": "16 σ, 12 π", "spin": 0, "S²": 0.0, "highest_filled_level_eV": -2.83, "dipole_D": -0.15, "starts_tried": 8}, {"distance_Å": 1.3, "screening": 0.00388, "electrons": "16 σ, 12 π", "spin": 0, "S²": 0.0, "highest_filled_level_eV": -3.36, "dipole_D": 0.58, "starts_tried": 5}, {"distance_Å": 1.4, "screening": 0.00185, "electrons": "16 σ, 12 π", "spin": 0, "S²": 0.0, "highest_filled_level_eV": -4.11, "dipole_D": 1.8, "starts_tried": 5}, {"distance_Å": 1.5, "screening": 0.00016, "electrons": "16 σ, 12 π", "spin": 0, "S²": 0.0, "highest_filled_level_eV": -4.76, "dipole_D": 3.02, "starts_tried": 5}, {"distance_Å": 1.6, "screening": -0.00119, "electrons": "16 σ, 12 π", "spin": 0, "S²": 0.0, "highest_filled_level_eV": -5.17, "dipole_D": 4.09, "starts_tried": 5}, {"distance_Å": 1.8, "screening": -0.00303, "electrons": "16 σ, 12 π", "spin": 0, "S²": 0.0, "highest_filled_level_eV": -5.44, "dipole_D": 5.85, "starts_tried": 5}]}, "convergence_with_the_basis": [{"distance_Å": 0.25, "r²SCAN_eV": {"double_zeta": 2391.3, "triple_zeta": 2377.1, "quadruple_zeta": 2376.2}, "triple_over_quadruple_in_%": 0.0}, {"distance_Å": 0.6, "r²SCAN_eV": {"double_zeta": 261.9, "triple_zeta": 258.1, "quadruple_zeta": 257.8}, "triple_over_quadruple_in_%": 0.1}, {"distance_Å": 1.0, "r²SCAN_eV": {"double_zeta": 32.56, "triple_zeta": 31.4, "quadruple_zeta": 31.35}, "triple_over_quadruple_in_%": 0.2}, {"distance_Å": 1.4, "r²SCAN_eV": {"double_zeta": 3.459, "triple_zeta": 3.258, "quadruple_zeta": 3.235}, "triple_over_quadruple_in_%": 0.7}], "against_VASP": {"about": "How close VASP's PAW files can come. These are other runs than those above: r²SCAN without spin and with Fermi smearing of 0.3 eV, for the pair and its atoms, so that both codes treat spin and occupations alike. The values are free energies. VASP had its PBE-made files, a cubic box of 11 Å and the stated cutoff. Its error is against PySCF with all electrons, and includes those of its frozen cores, its overlapping spheres, its cutoff and its box, and that of PySCF's basis. The box's reached 3.5% in tests with Cs, at 3 eV. VASP's error is given as a percentage only where the all-electron repulsion is over 3 eV. A null is a run that didn't converge or finish, as VASP's may not where its spheres overlap far.", "values": [{"distance_Å": 0.6, "all_electrons_eV": 257.6, "VASP_eV": {"F and K_pv at 400 eV": 363.6, "F and K_sv at 400 eV": 301.8, "F_h_GW and K_sv_GW at 900 eV": 325.8}, "error_in_%": {"F and K_pv at 400 eV": 41.1, "F and K_sv at 400 eV": 17.2, "F_h_GW and K_sv_GW at 900 eV": 26.5}}, {"distance_Å": 0.7, "all_electrons_eV": 144.1, "VASP_eV": {"F and K_pv at 400 eV": 241.9, "F and K_sv at 400 eV": 183.2, "F_h_GW and K_sv_GW at 900 eV": 194.6}, "error_in_%": {"F and K_pv at 400 eV": 67.9, "F and K_sv at 400 eV": 27.1, "F_h_GW and K_sv_GW at 900 eV": 35.0}}, {"distance_Å": 0.8, "all_electrons_eV": 83.15, "VASP_eV": {"F and K_pv at 400 eV": 162.7, "F and K_sv at 400 eV": 114.4, "F_h_GW and K_sv_GW at 900 eV": 111.8}, "error_in_%": {"F and K_pv at 400 eV": 95.7, "F and K_sv at 400 eV": 37.6, "F_h_GW and K_sv_GW at 900 eV": 34.5}}, {"distance_Å": 0.9, "all_electrons_eV": 49.76, "VASP_eV": {"F and K_pv at 400 eV": 110.3, "F and K_sv at 400 eV": 72.66, "F_h_GW and K_sv_GW at 900 eV": 63.07}, "error_in_%": {"F and K_pv at 400 eV": 121.6, "F and K_sv at 400 eV": 46.0, "F_h_GW and K_sv_GW at 900 eV": 26.7}}, {"distance_Å": 1.0, "all_electrons_eV": 30.93, "VASP_eV": {"F and K_pv at 400 eV": 74.94, "F and K_sv at 400 eV": 46.31, "F_h_GW and K_sv_GW at 900 eV": 36.33}, "error_in_%": {"F and K_pv at 400 eV": 142.3, "F and K_sv at 400 eV": 49.8, "F_h_GW and K_sv_GW at 900 eV": 17.5}}, {"distance_Å": 1.1, "all_electrons_eV": 19.71, "VASP_eV": {"F and K_pv at 400 eV": 50.34, "F and K_sv at 400 eV": 29.34, "F_h_GW and K_sv_GW at 900 eV": 21.93}, "error_in_%": {"F and K_pv at 400 eV": 155.4, "F and K_sv at 400 eV": 48.8, "F_h_GW and K_sv_GW at 900 eV": 11.2}}, {"distance_Å": 1.2, "all_electrons_eV": 12.33, "VASP_eV": {"F and K_pv at 400 eV": 32.63, "F and K_sv at 400 eV": 17.96, "F_h_GW and K_sv_GW at 900 eV": 13.26}, "error_in_%": {"F and K_pv at 400 eV": 164.7, "F and K_sv at 400 eV": 45.7, "F_h_GW and K_sv_GW at 900 eV": 7.6}}, {"distance_Å": 1.3, "all_electrons_eV": 6.912, "VASP_eV": {"F and K_pv at 400 eV": 19.76, "F and K_sv at 400 eV": 9.954, "F_h_GW and K_sv_GW at 900 eV": 7.249}, "error_in_%": {"F and K_pv at 400 eV": 185.9, "F and K_sv at 400 eV": 44.0, "F_h_GW and K_sv_GW at 900 eV": 4.9}}, {"distance_Å": 1.4, "all_electrons_eV": 2.821, "VASP_eV": {"F and K_pv at 400 eV": 10.66, "F and K_sv at 400 eV": 4.375, "F_h_GW and K_sv_GW at 900 eV": 2.911}}, {"distance_Å": 1.5, "all_electrons_eV": -0.174, "VASP_eV": {"F and K_pv at 400 eV": 4.484, "F and K_sv at 400 eV": 0.637, "F_h_GW and K_sv_GW at 900 eV": -0.152}}, {"distance_Å": 1.6, "all_electrons_eV": -2.273, "VASP_eV": {"F and K_pv at 400 eV": 0.467, "F and K_sv at 400 eV": -1.817, "F_h_GW and K_sv_GW at 900 eV": -2.257}}, {"distance_Å": 1.8, "all_electrons_eV": -4.583, "VASP_eV": {"F and K_pv at 400 eV": -3.611, "F and K_sv at 400 eV": -4.407, "F_h_GW and K_sv_GW at 900 eV": -4.552}}]}, "run_times": ["a free atom's levels in PySCF, in r²SCAN and then Hartree–Fock, to choose its frozen core, 2 runs (1 atoms): 3 s each on 16 vCPUs (AMD EPYC).", "all-electron runs of a free atom in PySCF: a search of its configurations in r²SCAN, and then LDA, PBE0, ωB97M-V, Hartree–Fock, MP2 and CCSD(T), 2 runs (1 atoms): 5 to 16 s each on 16 vCPUs (AMD EPYC).", "all-electron runs of the pair at each distance in PySCF: a search of its configurations in r²SCAN, and then LDA, PBE0, ωB97M-V, Hartree–Fock, MP2 and CCSD(T) (2 atoms): 1,204 s on 16 vCPUs (AMD EPYC).", "a search of the pair's configurations, in all-electron Hartree–Fock in PySCF (2 atoms): 58 s on 16 vCPUs (AMD EPYC).", "all-electron r²SCAN single points without spin in PySCF, of the pair and its atoms (2 atoms): 32 s on 16 vCPUs (AMD EPYC)."]}